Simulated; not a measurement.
{"formula": "KGaCl4", "space_group": "Pnna", "property": "infrared spectrum", "method": {"name": "r²SCAN+rVV10, from the harmonic vibrations at Γ and the Born charges, with the response to a field in r²SCAN", "program": "dft", "known_error": "In our tests of r²SCAN on 200 measured infrared and Raman lines of 41 crystals, half of the frequencies were within 1.6% and nine in ten within 7%, soft ones worst, but no intensity was compared with a measurement."}, "notes": ["By symmetry, the optical modes are 8Ag + 9B1g + 10B2g + 9B3g, seen in Raman spectra alone; 8B1u + 9B2u + 8B3u, seen in infrared spectra alone; and 8Au, seen in neither.", "Only a few kinds of bond are examined in naming a mode's motion, so it may also stretch others.", "The lines are at their harmonic, transverse frequencies. Stability away from Γ wasn't calculated. Intensities are areas, averaged over directions and for a mole of the formula as it's written. A relative one has the largest as 100, and is null where symmetry forbids the line. Brackets give the direction of the field that is absorbed. Only the main shares of the kinetic energy are given.", "The remaining notes are on the crystal's structure and ground state.", "The gap of a halide in r²SCAN+rVV10 is typically 25 to 35% too narrow, by our tests."], "caution": "Some of these results are doubtful; see the notes after them.", "structure": {"cell": {"a": 7.262, "b": 9.621, "c": 9.531}, "sites": [["K", "4d", 0.1804, 0.25, 0.25], ["Ga", "4c", 0.25, 0, 0.6832], ["Cl", "8e", 0.0121, 0.0454, 0.8164], ["Cl", "8e", 0.1663, 0.6768, 0.9459]], "relaxed_in": "r²SCAN+rVV10", "starting_structure": "a measured one from the Crystallography Open Database"}, "values": {"infrared_active_lines": 25, "strongest_line_cm-1": 362, "its_intensity_km_per_mol": 145, "total_intensity_km_per_mol": 682, "highest_polar_longitudinal_frequency_cm-1": 397, "lines": [{"frequency_cm-1": 15, "symmetry": "B2g", "relative_intensity": null, "raman_active": true, "kinetic_energy": "Cl 55%, Ga 25%, K 20%", "motion": "shifts GaCl₄ groups"}, {"frequency_cm-1": 37, "symmetry": "B2g", "relative_intensity": null, "raman_active": true, "kinetic_energy": "Cl 67%, K 31%", "motion": "turns GaCl₄ groups"}, {"frequency_cm-1": 38, "symmetry": "B3g", "relative_intensity": null, "raman_active": true, "kinetic_energy": "Cl 56%, Ga 29%", "motion": "shifts GaCl₄ groups"}, {"frequency_cm-1": 47, "symmetry": "B3g", "relative_intensity": null, "raman_active": true, "kinetic_energy": "Cl 71%, Ga 27%", "motion": "shifts GaCl₄ groups"}, {"frequency_cm-1": 47, "symmetry": "B2u (∥ b)", "relative_intensity": 2, "raman_active": false, "kinetic_energy": "Cl 83%", "motion": "turns GaCl₄ groups"}, {"frequency_cm-1": 48, "symmetry": "Au", "relative_intensity": null, "raman_active": false, "kinetic_energy": "Cl 61%, Ga 39%", "motion": "shifts GaCl₄ groups"}, {"frequency_cm-1": 52, "symmetry": "B3u (∥ a)", "relative_intensity": 2, "raman_active": false, "kinetic_energy": "Cl 77%, Ga 19%"}, {"frequency_cm-1": 58, "symmetry": "Ag", "relative_intensity": null, "raman_active": true, "kinetic_energy": "Cl 87%", "motion": "turns GaCl₄ groups"}, {"frequency_cm-1": 58, "symmetry": "B1g", "relative_intensity": null, "raman_active": true, "kinetic_energy": "Cl 57%, Ga 35%", "motion": "shifts GaCl₄ groups"}, {"frequency_cm-1": 65, "symmetry": "Ag", "relative_intensity": null, "raman_active": true, "kinetic_energy": "Cl 66%, Ga 28%", "motion": "shifts GaCl₄ groups"}, {"frequency_cm-1": 66, "symmetry": "B2g", "relative_intensity": null, "raman_active": true, "kinetic_energy": "Cl 58%, Ga 27%, K 16%", "motion": "shifts GaCl₄ groups"}, {"frequency_cm-1": 67, "symmetry": "B2u (∥ b)", "relative_intensity": 0, "raman_active": false, "kinetic_energy": "Cl 72%, Ga 21%", "motion": "shifts GaCl₄ groups"}, {"frequency_cm-1": 70, "symmetry": "B3u (∥ a)", "relative_intensity": 0, "raman_active": false, "kinetic_energy": "Cl 86%", "motion": "turns GaCl₄ groups"}, {"frequency_cm-1": 73, "symmetry": "B2g", "relative_intensity": null, "raman_active": true, "kinetic_energy": "Cl 80%", "motion": "turns GaCl₄ groups"}, {"frequency_cm-1": 77, "symmetry": "B3g", "relative_intensity": null, "raman_active": true, "kinetic_energy": "Cl 81%, Ga 18%", "motion": "turns GaCl₄ groups"}, {"frequency_cm-1": 78, "symmetry": "B2u (∥ b)", "relative_intensity": 4, "raman_active": false, "kinetic_energy": "Cl 85%", "motion": "turns GaCl₄ groups"}, {"frequency_cm-1": 78, "symmetry": "B1g", "relative_intensity": null, "raman_active": true, "kinetic_energy": "Cl 82%", "motion": "turns GaCl₄ groups"}, {"frequency_cm-1": 80, "symmetry": "B1u (∥ c)", "relative_intensity": 5, "raman_active": false, "kinetic_energy": "Cl 60%, K 36%", "motion": "turns GaCl₄ groups"}, {"frequency_cm-1": 80, "symmetry": "Au", "relative_intensity": null, "raman_active": false, "kinetic_energy": "Cl 95%", "motion": "turns GaCl₄ groups"}, {"frequency_cm-1": 81, "symmetry": "B3u (∥ a)", "relative_intensity": 5, "raman_active": false, "kinetic_energy": "Cl 81%, Ga 16%", "motion": "turns GaCl₄ groups"}, {"frequency_cm-1": 93, "symmetry": "B2u (∥ b)", "relative_intensity": 2, "raman_active": false, "kinetic_energy": "K 68%, Cl 18%"}, {"frequency_cm-1": 95, "symmetry": "B1g", "relative_intensity": null, "raman_active": true, "kinetic_energy": "K 63%, Cl 36%"}, {"frequency_cm-1": 97, "symmetry": "B1u (∥ c)", "relative_intensity": 10, "raman_active": false, "kinetic_energy": "K 68%, Cl 32%"}, {"frequency_cm-1": 97, "symmetry": "Ag", "relative_intensity": null, "raman_active": true, "kinetic_energy": "K 66%, Cl 27%"}, {"frequency_cm-1": 98, "symmetry": "B3g", "relative_intensity": null, "raman_active": true, "kinetic_energy": "Cl 90%", "motion": "turns GaCl₄ groups"}, {"frequency_cm-1": 103, "symmetry": "B1u (∥ c)", "relative_intensity": 0, "raman_active": false, "kinetic_energy": "Cl 66%, K 21%"}, {"frequency_cm-1": 103, "symmetry": "Au", "relative_intensity": null, "raman_active": false, "kinetic_energy": "K 60%, Cl 38%"}, {"frequency_cm-1": 105, "symmetry": "B2g", "relative_intensity": null, "raman_active": true, "kinetic_energy": "K 55%, Cl 24%, Ga 22%"}, {"frequency_cm-1": 114, "symmetry": "B1g", "relative_intensity": null, "raman_active": true, "kinetic_energy": "Cl 98%", "motion": "bends GaCl₄ groups"}, {"frequency_cm-1": 118, "symmetry": "B1u (∥ c)", "relative_intensity": 2, "raman_active": false, "kinetic_energy": "Cl 83%, K 16%", "motion": "bends GaCl₄ groups"}, {"frequency_cm-1": 119, "symmetry": "B2u (∥ b)", "relative_intensity": 14, "raman_active": false, "kinetic_energy": "K 71%, Cl 21%"}, {"frequency_cm-1": 123, "symmetry": "B2g", "relative_intensity": null, "raman_active": true, "kinetic_energy": "Cl 46%, K 40%"}, {"frequency_cm-1": 124, "symmetry": "Ag", "relative_intensity": null, "raman_active": true, "kinetic_energy": "Cl 96%", "motion": "bends GaCl₄ groups"}, {"frequency_cm-1": 124, "symmetry": "B1g", "relative_intensity": null, "raman_active": true, "kinetic_energy": "K 81%, Cl 18%"}, {"frequency_cm-1": 132, "symmetry": "B3g", "relative_intensity": null, "raman_active": true, "kinetic_energy": "K 74%, Cl 20%"}, {"frequency_cm-1": 132, "symmetry": "Au", "relative_intensity": null, "raman_active": false, "kinetic_energy": "Cl 75%, K 25%", "motion": "bends GaCl₄ groups"}, {"frequency_cm-1": 134, "symmetry": "B3u (∥ a)", "relative_intensity": 12, "raman_active": false, "kinetic_energy": "K 61%, Cl 21%, Ga 18%"}, {"frequency_cm-1": 135, "symmetry": "B2u (∥ b)", "relative_intensity": 16, "raman_active": false, "kinetic_energy": "Cl 71%, Ga 15%", "motion": "bends GaCl₄ groups"}, {"frequency_cm-1": 143, "symmetry": "B3u (∥ a)", "relative_intensity": 28, "raman_active": false, "kinetic_energy": "Cl 76%", "motion": "bends GaCl₄ groups"}, {"frequency_cm-1": 145, "symmetry": "Au", "relative_intensity": null, "raman_active": false, "kinetic_energy": "Cl 85%", "motion": "bends GaCl₄ groups"}, {"frequency_cm-1": 146, "symmetry": "B1g", "relative_intensity": null, "raman_active": true, "kinetic_energy": "Cl 79%, K 20%", "motion": "bends GaCl₄ groups"}, {"frequency_cm-1": 146, "symmetry": "Ag", "relative_intensity": null, "raman_active": true, "kinetic_energy": "Cl 89%", "motion": "bends GaCl₄ groups"}, {"frequency_cm-1": 146, "symmetry": "B2g", "relative_intensity": null, "raman_active": true, "kinetic_energy": "Cl 70%, K 16%", "motion": "bends GaCl₄ groups"}, {"frequency_cm-1": 154, "symmetry": "B1u (∥ c)", "relative_intensity": 2, "raman_active": false, "kinetic_energy": "Cl 62%, K 27%", "motion": "bends GaCl₄ groups"}, {"frequency_cm-1": 154, "symmetry": "B3g", "relative_intensity": null, "raman_active": true, "kinetic_energy": "Cl 81%, Ga 15%", "motion": "bends GaCl₄ groups"}, {"frequency_cm-1": 165, "symmetry": "B1g", "relative_intensity": null, "raman_active": true, "kinetic_energy": "Cl 71%, K 15%", "motion": "bends GaCl₄ groups"}, {"frequency_cm-1": 166, "symmetry": "B1u (∥ c)", "relative_intensity": 26, "raman_active": false, "kinetic_energy": "Cl 80%, K 16%", "motion": "bends GaCl₄ groups"}, {"frequency_cm-1": 168, "symmetry": "B2u (∥ b)", "relative_intensity": 15, "raman_active": false, "kinetic_energy": "Cl 67%, Ga 24%", "motion": "bends GaCl₄ groups"}, {"frequency_cm-1": 168, "symmetry": "Au", "relative_intensity": null, "raman_active": false, "kinetic_energy": "Cl 82%", "motion": "bends GaCl₄ groups"}, {"frequency_cm-1": 169, "symmetry": "Ag", "relative_intensity": null, "raman_active": true, "kinetic_energy": "Cl 72%, K 20%", "motion": "bends GaCl₄ groups"}, {"frequency_cm-1": 173, "symmetry": "B3u (∥ a)", "relative_intensity": 15, "raman_active": false, "kinetic_energy": "Cl 80%, Ga 19%", "motion": "bends GaCl₄ groups"}, {"frequency_cm-1": 176, "symmetry": "B2g", "relative_intensity": null, "raman_active": true, "kinetic_energy": "Cl 74%, Ga 16%", "motion": "bends GaCl₄ groups"}, {"frequency_cm-1": 178, "symmetry": "B3g", "relative_intensity": null, "raman_active": true, "kinetic_energy": "Cl 76%, Ga 20%", "motion": "bends GaCl₄ groups"}, {"frequency_cm-1": 339, "symmetry": "Au", "relative_intensity": null, "raman_active": false, "kinetic_energy": "Cl 100%", "motion": "stretches Ga–Cl symmetrically"}, {"frequency_cm-1": 341, "symmetry": "B1g", "relative_intensity": null, "raman_active": true, "kinetic_energy": "Cl 100%", "motion": "stretches Ga–Cl symmetrically"}, {"frequency_cm-1": 341, "symmetry": "Ag", "relative_intensity": null, "raman_active": true, "kinetic_energy": "Cl 100%", "motion": "stretches Ga–Cl symmetrically"}, {"frequency_cm-1": 341, "symmetry": "B1u (∥ c)", "relative_intensity": 0, "raman_active": false, "kinetic_energy": "Cl 100%", "motion": "stretches Ga–Cl symmetrically"}, {"frequency_cm-1": 353, "symmetry": "B2u (∥ b)", "relative_intensity": 49, "raman_active": false, "kinetic_energy": "Cl 64%, Ga 36%", "motion": "stretches Ga–Cl antisymmetrically"}, {"frequency_cm-1": 357, "symmetry": "B3g", "relative_intensity": null, "raman_active": true, "kinetic_energy": "Cl 64%, Ga 36%", "motion": "stretches Ga–Cl antisymmetrically"}, {"frequency_cm-1": 358, "symmetry": "B2g", "relative_intensity": null, "raman_active": true, "kinetic_energy": "Cl 66%, Ga 34%", "motion": "stretches Ga–Cl antisymmetrically"}, {"frequency_cm-1": 362, "symmetry": "B3u (∥ a)", "relative_intensity": 100, "raman_active": false, "kinetic_energy": "Cl 63%, Ga 37%", "motion": "stretches Ga–Cl antisymmetrically"}, {"frequency_cm-1": 365, "symmetry": "B1u (∥ c)", "relative_intensity": 99, "raman_active": false, "kinetic_energy": "Cl 62%, Ga 38%", "motion": "stretches Ga–Cl antisymmetrically"}, {"frequency_cm-1": 366, "symmetry": "Ag", "relative_intensity": null, "raman_active": true, "kinetic_energy": "Cl 64%, Ga 36%", "motion": "stretches Ga–Cl antisymmetrically"}, {"frequency_cm-1": 369, "symmetry": "Au", "relative_intensity": null, "raman_active": false, "kinetic_energy": "Cl 64%, Ga 36%", "motion": "stretches Ga–Cl antisymmetrically"}, {"frequency_cm-1": 376, "symmetry": "B2g", "relative_intensity": null, "raman_active": true, "kinetic_energy": "Cl 61%, Ga 39%", "motion": "stretches Ga–Cl antisymmetrically"}, {"frequency_cm-1": 380, "symmetry": "B2u (∥ b)", "relative_intensity": 48, "raman_active": false, "kinetic_energy": "Cl 62%, Ga 38%", "motion": "stretches Ga–Cl antisymmetrically"}, {"frequency_cm-1": 384, "symmetry": "B1g", "relative_intensity": null, "raman_active": true, "kinetic_energy": "Cl 61%, Ga 39%", "motion": "stretches Ga–Cl antisymmetrically"}, {"frequency_cm-1": 385, "symmetry": "B3g", "relative_intensity": null, "raman_active": true, "kinetic_energy": "Cl 59%, Ga 40%", "motion": "stretches Ga–Cl antisymmetrically"}, {"frequency_cm-1": 385, "symmetry": "B3u (∥ a)", "relative_intensity": 15, "raman_active": false, "kinetic_energy": "Cl 60%, Ga 40%", "motion": "stretches Ga–Cl antisymmetrically"}]}, "ground_state": {"method": "r²SCAN+rVV10", "program": "dft", "energy_above_hull_meV_per_atom": 0, "magnetic_order": "none"}, "notes_on_the_results": {"notes": ["The second strongest line, at 365 cm⁻¹, is 99% as strong as the strongest, so a small error could make them change places.", "The Born charges, as means over directions and each element's atoms, are 1.22 for K, 2.41 for Ga and −0.91 for Cl. A line's dipole needn't follow from the mean Born charges, since their principal values run from −1.53 to −0.55 for Cl.", "The lowest vibration at Γ, at 15 cm⁻¹, is too near zero to tell whether the crystal would distort.", "The remaining notes are on the crystal's structure and ground state.", "Its volume ends 5% smaller than in the measured structure from which it began, which is beyond the usual error.", "The crystal's relaxation began in space group P2_1/c with 24 atoms in the primitive cell, and ended within 0.03 Å of the higher symmetry of space group Pnna."]}, "run_times": {"this_property": ["r²SCAN+rVV10 finite-difference Γ-point phonons with their ground state (24 atoms, 16 k-points): 2.4 min on 16 vCPUs (AMD EPYC).", "r²SCAN DFPT permittivity and Born charges with their ground state (24 atoms, 16 k-points, further k-points of its own for the field's response): 32 s on 16 vCPUs (AMD EPYC).", "Together these used 47 vCPU-minutes."]}}